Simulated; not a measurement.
{"formula": "CsHS3", "space_group": "P2_1", "property": "electric field gradients and quadrupole couplings", "method": {"name": "r²SCAN+rVV10", "program": "dft", "known_error": "In our tests on 74 crystals, 83 quadrupole couplings of various elements lay typically 10% from the measured ones, and within 25% four times in five, though small ones can be far off."}, "notes": ["The gradients are for atoms at rest. Vzz is the tensor's principal value of largest size. A coupling is the size of eQVzz/h, for the isotope's tabulated quadrupole moment Q (Stone, IAEA, INDC(NDS)-0833, 2021). A site's number counts its element's sites in the structure's order.", "Our tests had no ²H.", "The remaining notes are on the crystal's structure and ground state.", "The gap in r²SCAN+rVV10 is typically 20 to 30% too narrow, by our tests."], "caution": "Some of these results are doubtful; see the notes after them.", "structure": {"cell": {"a": 4.771, "b": 8.258, "c": 7.565, "beta": 116.6}, "sites": [["Cs", "2a", 0.1551, 0, 0.2111], ["H", "2a", 0.3652, 0.4807, 0.2272], ["S", "2a", 0.0102, 0.8766, 0.6264], ["S", "2a", 0.205, 0.5713, 0.3101], ["S", "2a", 0.4025, 0.808, 0.8748]], "relaxed_in": "r²SCAN+rVV10", "starting_structure": "a calculated one from the Alexandria database"}, "values": {"sites": {"Cs": {"Vzz_1e21_V_per_m2": -3.4, "asymmetry": 0.92, "isotope": "133Cs", "quadrupole_coupling_size_MHz": 0.282, "highest_NQR_line_MHz": 0.055}, "H": {"Vzz_1e21_V_per_m2": 1.28, "asymmetry": 0.13, "isotope": "2H", "quadrupole_coupling_size_MHz": 0.088, "highest_NQR_line_MHz": 0.069}, "S1": {"Vzz_1e21_V_per_m2": -30.0, "asymmetry": 0.54, "Vzz_axis": "at 90° to its shortest bond (to S)", "isotope": "33S", "quadrupole_coupling_size_MHz": 50.4, "highest_NQR_line_MHz": 26.4}, "S2": {"Vzz_1e21_V_per_m2": -21.1, "asymmetry": 0.93, "Vzz_axis": "at 89° to the line to its nearest atom, an H", "isotope": "33S", "quadrupole_coupling_size_MHz": 35.3, "highest_NQR_line_MHz": 20.0}, "S3": {"Vzz_1e21_V_per_m2": 26.8, "asymmetry": 0.06, "Vzz_axis": "towards a neighbouring S", "isotope": "33S", "quadrupole_coupling_size_MHz": 45.0, "highest_NQR_line_MHz": 22.5}}}, "ground_state": {"method": "r²SCAN+rVV10", "program": "dft", "energy_above_hull_meV_per_atom": 29, "magnetic_order": "none"}, "notes_on_the_results": {"notes": ["By Löwdin's projections, S1's p orbital along the axis of Vzz holds 1.86 electrons, and the two across it 1.13 each on average; S2's p orbital along the axis of Vzz holds 1.81 electrons, and the two across it 1.24 each on average; S3's p orbital along the axis of Vzz holds 1.02 electrons, and the two across it 1.73 each on average. These counts move charge from anions to cations, so they compare only between sites with like neighbours, and to about 0.03 electron. In our tests such counts followed large changes of a gradient, but not always those of about 10%.", "Where the asymmetry is near 1, Vzz's sign and axis say little.", "The remaining notes are on the crystal's structure and ground state.", "The crystal's relaxation moved far from the starting structure."]}, "run_times": {"this_property": ["r²SCAN+rVV10 single point with electric field gradients (10 atoms, 144 k-points): 8 s on 16 vCPUs (Intel Xeon).", "r²SCAN+rVV10 single point (10 atoms, 144 k-points): 12 s on 16 vCPUs (Intel Xeon).", "Together these used 5.3 vCPU-minutes."]}}